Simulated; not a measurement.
{"material": "amorphous Ti₀.₈Hf₀.₂O₂ on GaN", "family": "amorphous insulators on GaN and silicon carbide", "design": {"channel": "GaN", "host": "Ti", "guest": "Hf", "share": 0.2, "nitrogen": 0}, "what": "one periodic stack of amorphous Ti₀.₈Hf₀.₂O₂ and GaN(0001), with two interfaces", "formula": "Ga120Hf7Ti28H18N120O79", "method": "Quenched from the melt with the learned potential PET-MAD, and partly relaxed in r²SCAN with the channel's inner planes held. The barriers use this stack's line-up, HSE06 edges for the channel, and dielectric-dependent PBE0 edges for the vibrating glass. The channel is two mirrored halves, whose backs are capped with hydrogen and face each other across a gap.", "check_against_measurements": {"summary": "Barriers for holes were compared with 18 photoemission values from three groups, mostly of simple oxides on GaN. A change of insulator within one group's values was 0.63 eV off, against 1.03 eV for predicting no change, but among the metal oxides alone it was hardly better than predicting no change. Barriers for electrons failed the same check (1.6 eV off, no better than no change), and oxynitrides, the interface's own dipole and the other properties are unchecked.", "properties": {"barrier for holes": {"bar": "missed, with an error in a change of 0.63 eV, where 0.5 was allowed and predicting no change gives 1.03", "least_change_taken_as_resolved": "0.65 eV"}}, "failed": {"barrier for electrons": "an error in a change of 1.63 eV, against a bar of 0.50 and 1.60 for predicting no change"}}, "known_limit": "Against 12 measured cases on GaN and SiC, ten of this method's conduction edges were within about 0.8 eV, as often high as low. MgO's was about 3 eV too low, and that of an oxide of Al and Ti 1.5 eV too high. So a change in the barrier for electrons between insulators was no better than predicting none.", "caveats": ["By our own rule, a cell is partly crystallised if its cations' strongest Bragg peak is over half a perfect crystal's. Glassy ones have 0.15 to 0.4 of it, and some lie between.", "The hybrid's gaps of these glasses can miss those of real films by about 2 eV either way. Silica's is 9.9 eV against a measured 8.9 (Afanas'ev and Stesmans, 2000), and MgO's barriers on GaN are 2.3 eV for holes and 0.1 for electrons, against a measured 1.2 and 2.8 (Supardan and colleagues, 2019)."], "against_photoemission": "This very pair wasn't compared. In the check's TiO₂ on GaN, the insulator's conduction edge over the channel's valence edge is 0.53 eV above one group's measured value, and the barrier for holes is 0.34 eV above one group's measured value. This design may miss by another amount.", "quench_ps": 14.4, "partly_crystallised": false, "strongest_bragg_peak_of_the_cations": 0.307, "barriers_ev": {"electrons": 0.801, "holes": 0.851}, "r2scan_gap_at_one_k_point_ev": 2.395, "largest_force_left_ev_angstrom": 0.089, "structure_from_learned_potential": {"lattice_angstrom": [[9.567, 5.524, 0.0], [-9.567, 5.524, 0.0], [0.0, 0.0, 45.5]], "sites_fractional": [["Ga", 0.0022, 0.5013, 0.6163], ["Ga", 0.1662, 0.8372, 0.6155], ["Ga", 0.0007, 0.0003, 0.6161], ["Ga", 0.1724, 0.3409, 0.6161], ["Ga", 0.3368, 0.6717, 0.6151], ["Ga", 0.3332, 0.1685, 0.6159], ["Ga", 0.5018, 0.5023, 0.6179], ["Ga", 0.6667, 0.839, 0.616], ["Ga", 0.4987, 0.0012, 0.6149], ["Ga", 0.668, 0.3299, 0.6191], ["Ga", 0.8351, 0.6678, 0.6162], ["Ga", 0.8419, 0.1727, 0.6162], ["N", 0.1682, 0.6701, 0.603], ["N", 0.3331, 0.0025, 0.6012], ["N", 0.1664, 0.1702, 0.603], ["N", 0.3385, 0.5051, 0.6018], ["N", 0.5008, 0.8365, 0.6011], ["N", 0.5039, 0.336, 0.604], ["N", 0.6679, 0.67, 0.6038], ["N", 0.836, 0.0032, 0.6021], ["N", 0.6704, 0.1664, 0.6031], ["N", 0.8323, 0.4983, 0.6036], ["N", 0.9993, 0.8343, 0.6013], ["N", 0.005, 0.3377, 0.6013], ["Ga", 0.1667, 0.667, 0.5597], ["Ga", 0.3331, 0.0002, 0.559], ["Ga", 0.1663, 0.1671, 0.5598], ["Ga", 0.3342, 0.5005, 0.5594], ["Ga", 0.5003, 0.8338, 0.5589], ["Ga", 0.5011, 0.334, 0.5604], ["Ga", 0.6666, 0.6671, 0.5602], ["Ga", 0.8338, 0.0006, 0.5595], ["Ga", 0.6676, 0.1669, 0.5599], ["Ga", 0.8328, 0.4992, 0.5602], ["Ga", 0.9998, 0.8335, 0.5591], ["Ga", 0.0008, 0.3337, 0.5592], ["N", 0.0, 0.5, 0.5455], ["N", 0.1667, 0.8333, 0.5455], ["N", 0.0, 0.0, 0.5455], ["N", 0.1667, 0.3333, 0.5455], ["N", 0.3333, 0.6667, 0.5455], ["N", 0.3333, 0.1667, 0.5455], ["N", 0.5, 0.5, 0.5455], ["N", 0.6667, 0.8333, 0.5455], ["N", 0.5, 0.0, 0.5455], ["N", 0.6667, 0.3333, 0.5455], ["N", 0.8333, 0.6667, 0.5455], ["N", 0.8333, 0.1667, 0.5455], ["Ga", 0.0, 0.5, 0.5025], ["Ga", 0.1667, 0.8333, 0.5025], ["Ga", 0.0, 0.0, 0.5025], ["Ga", 0.1667, 0.3333, 0.5025], ["Ga", 0.3333, 0.6667, 0.5025], ["Ga", 0.3333, 0.1667, 0.5025], ["Ga", 0.5, 0.5, 0.5025], ["Ga", 0.6667, 0.8333, 0.5025], ["Ga", 0.5, 0.0, 0.5025], ["Ga", 0.6667, 0.3333, 0.5025], ["Ga", 0.8333, 0.6667, 0.5025], ["Ga", 0.8333, 0.1667, 0.5025], ["N", 0.1667, 0.6667, 0.4884], ["N", 0.3333, 1.0, 0.4884], ["N", 0.1667, 0.1667, 0.4884], ["N", 0.3333, 0.5, 0.4884], ["N", 0.5, 0.8333, 0.4884], ["N", 0.5, 0.3333, 0.4884], ["N", 0.6667, 0.6667, 0.4884], ["N", 0.8333, 1.0, 0.4884], ["N", 0.6667, 0.1667, 0.4884], ["N", 0.8333, 0.5, 0.4884], ["N", 0.0, 0.8333, 0.4884], ["N", 1.0, 0.3333, 0.4884], ["Ga", 0.1667, 0.6667, 0.4454], ["Ga", 0.3333, 1.0, 0.4454], ["Ga", 0.1667, 0.1667, 0.4454], ["Ga", 0.3333, 0.5, 0.4454], ["Ga", 0.5, 0.8333, 0.4454], ["Ga", 0.5, 0.3333, 0.4454], ["Ga", 0.6667, 0.6667, 0.4454], ["Ga", 0.8333, 1.0, 0.4454], ["Ga", 0.6667, 0.1667, 0.4454], ["Ga", 0.8333, 0.5, 0.4454], ["Ga", 0.0, 0.8333, 0.4454], ["Ga", 1.0, 0.3333, 0.4454], ["N", 0.0, 0.5, 0.4313], ["N", 0.1667, 0.8333, 0.4313], ["N", 0.0, 0.0, 0.4313], ["N", 0.1667, 0.3333, 0.4313], ["N", 0.3333, 0.6667, 0.4313], ["N", 0.3333, 0.1667, 0.4313], ["N", 0.5, 0.5, 0.4313], ["N", 0.6667, 0.8333, 0.4313], ["N", 0.5, 0.0, 0.4313], ["N", 0.6667, 0.3333, 0.4313], ["N", 0.8333, 0.6667, 0.4313], ["N", 0.8333, 0.1667, 0.4313], ["Ga", 0.0, 0.5, 0.3883], ["Ga", 0.1667, 0.8333, 0.3883], ["Ga", 0.0, 0.0, 0.3883], ["Ga", 0.1667, 0.3333, 0.3883], ["Ga", 0.3333, 0.6667, 0.3883], ["Ga", 0.3333, 0.1667, 0.3883], ["Ga", 0.5, 0.5, 0.3883], ["Ga", 0.6667, 0.8333, 0.3883], ["Ga", 0.5, 0.0, 0.3883], ["Ga", 0.6667, 0.3333, 0.3883], ["Ga", 0.8333, 0.6667, 0.3883], ["Ga", 0.8333, 0.1667, 0.3883], ["N", 0.1667, 0.6667, 0.3743], ["N", 0.3333, 1.0, 0.3743], ["N", 0.1667, 0.1667, 0.3743], ["N", 0.3333, 0.5, 0.3743], ["N", 0.5, 0.8333, 0.3743], ["N", 0.5, 0.3333, 0.3743], ["N", 0.6667, 0.6667, 0.3743], ["N", 0.8333, 1.0, 0.3743], ["N", 0.6667, 0.1667, 0.3743], ["N", 0.8333, 0.5, 0.3743], ["N", 0.0, 0.8333, 0.3743], ["N", 1.0, 0.3333, 0.3743], ["H", 0.3333, 1.0, 0.3518], ["H", 0.1667, 0.1667, 0.3518], ["H", 0.3333, 0.5, 0.3518], ["H", 0.5, 0.8333, 0.3518], ["H", 0.6667, 0.6667, 0.3518], ["H", 0.6667, 0.1667, 0.3518], ["H", 0.8333, 0.5, 0.3518], ["H", 0.0, 0.8333, 0.3518], ["H", 1.0, 0.3333, 0.3518], ["Ga", 0.0004, 0.5023, 0.0011], ["Ga", 0.163, 0.8308, 0.001], ["Ga", 0.0015, 0.0017, 0.0001], ["Ga", 0.1593, 0.3274, 0.9986], ["Ga", 0.332, 0.6691, 0.0002], ["Ga", 0.3336, 0.1727, 0.0004], ["Ga", 0.4996, 0.5025, 0.9983], ["Ga", 0.663, 0.8343, 0.0003], ["Ga", 0.498, 0.002, 0.0017], ["Ga", 0.663, 0.3344, 0.002], ["Ga", 0.8284, 0.6707, 0.0002], ["Ga", 0.8267, 0.1681, 0.0003], ["N", 0.1665, 0.6673, 0.0154], ["N", 0.3293, 0.0016, 0.0133], ["N", 0.1648, 0.1679, 0.0148], ["N", 0.3284, 0.4978, 0.0116], ["N", 0.4976, 0.8344, 0.0149], ["N", 0.4983, 0.3388, 0.0148], ["N", 0.6624, 0.6685, 0.0147], ["N", 0.8323, 0.0016, 0.0127], ["N", 0.663, 0.1675, 0.0158], ["N", 0.8325, 0.504, 0.0132], ["N", 0.9976, 0.8335, 0.0146], ["N", 0.9969, 0.3327, 0.0143], ["Ga", 0.167, 0.6668, 0.0576], ["Ga", 0.3327, 0.0004, 0.0569], ["Ga", 0.1665, 0.1671, 0.0571], ["Ga", 0.3327, 0.4992, 0.0559], ["Ga", 0.4999, 0.8333, 0.0574], ["Ga", 0.4995, 0.3345, 0.0572], ["Ga", 0.6659, 0.6666, 0.0571], ["Ga", 0.8335, 0.0003, 0.0565], ["Ga", 0.6666, 0.1667, 0.0578], ["Ga", 0.8336, 0.5009, 0.0568], ["Ga", 0.9997, 0.8334, 0.0572], ["Ga", 0.0002, 0.3331, 0.0569], ["N", 0.0, 0.5, 0.0711], ["N", 0.1667, 0.8333, 0.0711], ["N", 0.0, 0.0, 0.0711], ["N", 0.1667, 0.3333, 0.0711], ["N", 0.3333, 0.6667, 0.0711], ["N", 0.3333, 0.1667, 0.0711], ["N", 0.5, 0.5, 0.0711], ["N", 0.6667, 0.8333, 0.0711], ["N", 0.5, 0.0, 0.0711], ["N", 0.6667, 0.3333, 0.0711], ["N", 0.8333, 0.6667, 0.0711], ["N", 0.8333, 0.1667, 0.0711], ["Ga", 0.0, 0.5, 0.1142], ["Ga", 0.1667, 0.8333, 0.1142], ["Ga", 0.0, 0.0, 0.1142], ["Ga", 0.1667, 0.3333, 0.1142], ["Ga", 0.3333, 0.6667, 0.1142], ["Ga", 0.3333, 0.1667, 0.1142], ["Ga", 0.5, 0.5, 0.1142], ["Ga", 0.6667, 0.8333, 0.1142], ["Ga", 0.5, 0.0, 0.1142], ["Ga", 0.6667, 0.3333, 0.1142], ["Ga", 0.8333, 0.6667, 0.1142], ["Ga", 0.8333, 0.1667, 0.1142], ["N", 0.1667, 0.6667, 0.1282], ["N", 0.3333, 1.0, 0.1282], ["N", 0.1667, 0.1667, 0.1282], ["N", 0.3333, 0.5, 0.1282], ["N", 0.5, 0.8333, 0.1282], ["N", 0.5, 0.3333, 0.1282], ["N", 0.6667, 0.6667, 0.1282], ["N", 0.8333, 1.0, 0.1282], ["N", 0.6667, 0.1667, 0.1282], ["N", 0.8333, 0.5, 0.1282], ["N", 0.0, 0.8333, 0.1282], ["N", 1.0, 0.3333, 0.1282], ["Ga", 0.1667, 0.6667, 0.1712], ["Ga", 0.3333, 1.0, 0.1712], ["Ga", 0.1667, 0.1667, 0.1712], ["Ga", 0.3333, 0.5, 0.1712], ["Ga", 0.5, 0.8333, 0.1712], ["Ga", 0.5, 0.3333, 0.1712], ["Ga", 0.6667, 0.6667, 0.1712], ["Ga", 0.8333, 1.0, 0.1712], ["Ga", 0.6667, 0.1667, 0.1712], ["Ga", 0.8333, 0.5, 0.1712], ["Ga", 0.0, 0.8333, 0.1712], ["Ga", 1.0, 0.3333, 0.1712], ["N", 0.0, 0.5, 0.1853], ["N", 0.1667, 0.8333, 0.1853], ["N", 0.0, 0.0, 0.1853], ["N", 0.1667, 0.3333, 0.1853], ["N", 0.3333, 0.6667, 0.1853], ["N", 0.3333, 0.1667, 0.1853], ["N", 0.5, 0.5, 0.1853], ["N", 0.6667, 0.8333, 0.1853], ["N", 0.5, 0.0, 0.1853], ["N", 0.6667, 0.3333, 0.1853], ["N", 0.8333, 0.6667, 0.1853], ["N", 0.8333, 0.1667, 0.1853], ["Ga", 0.0, 0.5, 0.2283], ["Ga", 0.1667, 0.8333, 0.2283], ["Ga", 0.0, 0.0, 0.2283], ["Ga", 0.1667, 0.3333, 0.2283], ["Ga", 0.3333, 0.6667, 0.2283], ["Ga", 0.3333, 0.1667, 0.2283], ["Ga", 0.5, 0.5, 0.2283], ["Ga", 0.6667, 0.8333, 0.2283], ["Ga", 0.5, 0.0, 0.2283], ["Ga", 0.6667, 0.3333, 0.2283], ["Ga", 0.8333, 0.6667, 0.2283], ["Ga", 0.8333, 0.1667, 0.2283], ["N", 0.1667, 0.6667, 0.2424], ["N", 0.3333, 1.0, 0.2424], ["N", 0.1667, 0.1667, 0.2424], ["N", 0.3333, 0.5, 0.2424], ["N", 0.5, 0.8333, 0.2424], ["N", 0.5, 0.3333, 0.2424], ["N", 0.6667, 0.6667, 0.2424], ["N", 0.8333, 1.0, 0.2424], ["N", 0.6667, 0.1667, 0.2424], ["N", 0.8333, 0.5, 0.2424], ["N", 0.0, 0.8333, 0.2424], ["N", 1.0, 0.3333, 0.2424], ["H", 0.3333, 1.0, 0.2648], ["H", 0.1667, 0.1667, 0.2648], ["H", 0.3333, 0.5, 0.2648], ["H", 0.5, 0.8333, 0.2648], ["H", 0.6667, 0.6667, 0.2648], ["H", 0.6667, 0.1667, 0.2648], ["H", 0.8333, 0.5, 0.2648], ["H", 0.0, 0.8333, 0.2648], ["H", 1.0, 0.3333, 0.2648], ["O", 0.7433, 0.6728, 0.7959], ["Ti", 0.1803, 0.6725, 0.9368], ["O", 0.0869, 0.8083, 0.7595], ["O", 0.9797, 0.167, 0.707], ["Ti", 0.8635, 0.9221, 0.8744], ["O", 0.8453, 0.0322, 0.81], ["O", 0.7011, 0.5667, 0.9099], ["Ti", 0.5688, 0.5218, 0.7822], ["O", 0.6615, 0.8855, 0.655], ["O", 0.8341, 0.8433, 0.7034], ["O", 0.7448, 0.9882, 0.8675], ["O", 0.7138, 0.8288, 0.7565], ["Hf", 0.2498, 0.2173, 0.8587], ["O", 0.8197, 0.7088, 0.9605], ["Ti", 0.4345, 0.7614, 0.8744], ["O", 0.5365, 0.544, 0.7432], ["O", 0.4751, 0.1247, 0.8145], ["Ti", 0.8495, 0.6661, 0.827], ["O", 0.1415, 0.5046, 0.9148], ["O", 0.3675, 0.6893, 0.6562], ["O", 0.5127, 0.0065, 0.9611], ["O", 0.5308, 0.7394, 0.9081], ["Ti", 0.979, 0.1697, 0.7467], ["Ti", 0.3362, 0.9943, 0.8945], ["O", 0.7551, 0.5019, 0.8504], ["O", 0.9719, 0.4767, 0.8667], ["O", 0.165, 0.9497, 0.7062], ["Ti", 0.4956, 0.8711, 0.6818], ["O", 0.6682, 0.2898, 0.6584], ["O", 0.9751, 0.4165, 0.712], ["O", 0.4603, 0.1384, 0.7028], ["Ti", 0.1233, 0.4899, 0.7387], ["O", 0.2596, 0.8421, 0.806], ["O", 0.2806, 0.0499, 0.8641], ["O", 0.8396, 0.7655, 0.8579], ["O", 0.0123, 0.4773, 0.6559], ["Ti", 0.9838, 0.8177, 0.6776], ["O", 0.9998, 0.6638, 0.9125], ["O", 0.1963, 0.1776, 0.8144], ["O", 0.8025, 0.6423, 0.7391], ["O", 0.8016, 0.1238, 0.7565], ["Hf", 0.996, 0.8267, 0.9344], ["O", 0.0386, 0.0004, 0.9605], ["O", 0.2243, 0.4817, 0.7063], ["O", 0.9978, 0.0292, 0.7651], ["O", 0.4351, 0.9246, 0.8623], ["O", 0.4261, 0.5079, 0.8032], ["Ti", 0.1312, 0.6818, 0.7887], ["Hf", 0.981, 0.3248, 0.9373], ["O", 0.8976, 0.1916, 0.6561], ["Ti", 0.3153, 0.0162, 0.6783], ["O", 0.5542, 0.9337, 0.7963], ["Ti", 0.8721, 0.5186, 0.7289], ["Ti", 0.7191, 0.9757, 0.7815], ["O", 0.7857, 0.3236, 0.914], ["O", 0.4877, 0.713, 0.8419], ["O", 0.3337, 0.2097, 0.9611], ["O", 0.6417, 0.032, 0.9143], ["Ti", 0.0395, 0.3626, 0.6776], ["O", 0.6309, 0.3075, 0.9628], ["Ti", 0.1028, 0.4422, 0.876], ["Hf", 0.832, 0.0076, 0.6806], ["O", 0.103, 0.3413, 0.7598], ["Ti", 0.0227, 0.0453, 0.8136], ["O", 0.5316, 0.5431, 0.9585], ["Ti", 0.4311, 0.9532, 0.8205], ["Hf", 0.9109, 0.8165, 0.7664], ["O", 0.6569, 0.0356, 0.6969], ["Ti", 0.638, 0.2112, 0.6938], ["Ti", 0.7591, 0.1467, 0.8831], ["O", 0.8605, 0.8693, 0.9123], ["O", 0.9708, 0.5188, 0.76], ["O", 0.2225, 0.6813, 0.7481], ["O", 0.3465, 0.8561, 0.703], ["O", 0.4839, 0.5058, 0.6585], ["O", 0.7178, 0.3561, 0.7199], ["O", 0.9826, 0.6328, 0.8132], ["O", 0.8124, 0.1945, 0.9606], ["O", 0.2187, 0.2378, 0.9023], ["Ti", 0.3201, 0.5509, 0.8276], ["O", 0.4536, 0.9756, 0.6548], ["O", 0.2597, 0.6209, 0.8652], ["Ti", 0.6575, 0.7062, 0.7251], ["O", 0.3278, 0.817, 0.9127], ["O", 0.8582, 0.6792, 0.6567], ["O", 0.5202, 0.7135, 0.7018], ["O", 0.1834, 0.9833, 0.9182], ["Ti", 0.6214, 0.1824, 0.938], ["Ti", 0.3701, 0.5497, 0.6772], ["O", 0.1995, 0.3863, 0.6563], ["O", 0.6375, 0.8296, 0.9594], ["O", 0.0318, 0.5022, 0.9612], ["O", 0.4535, 0.3324, 0.8546], ["O", 0.0254, 0.0525, 0.8561], ["O", 0.6069, 0.3933, 0.7946], ["O", 0.1147, 0.2773, 0.9579], ["O", 0.3142, 0.1433, 0.6555], ["O", 0.9826, 0.864, 0.8084], ["O", 0.4794, 0.1449, 0.9112], ["Hf", 0.8308, 0.5038, 0.8923], ["O", 0.0138, 0.6799, 0.7051], ["Ti", 0.5205, 0.8632, 0.9367], ["Ti", 0.1905, 0.1542, 0.9375], ["Ti", 0.1735, 0.8008, 0.7246], ["O", 0.957, 0.2492, 0.8941], ["O", 0.2083, 0.5772, 0.8034], ["O", 0.6922, 0.2209, 0.8578], ["O", 0.202, 0.3829, 0.8495], ["Hf", 0.591, 0.3075, 0.8343], ["O", 0.1474, 0.8539, 0.6556], ["Ti", 0.6556, 0.6656, 0.9342], ["O", 0.1297, 0.7834, 0.9612], ["O", 0.9697, 0.9696, 0.6567], ["O", 0.3356, 0.7042, 0.9597]]}, "structure_after_r2scan": {"lattice_angstrom": [[9.567, 5.524, 0.0], [-9.567, 5.524, 0.0], [0.0, 0.0, 45.5]], "sites_fractional": [["Ga", 0.0023, 0.4993, 0.6166], ["Ga", 0.1666, 0.8356, 0.6154], ["Ga", 0.0009, 0.9983, 0.6161], ["Ga", 0.1725, 0.339, 0.616], ["Ga", 0.3372, 0.6696, 0.6153], ["Ga", 0.3338, 0.1667, 0.6161], ["Ga", 0.5018, 0.5004, 0.6177], ["Ga", 0.6669, 0.8374, 0.616], ["Ga", 0.4987, 0.9993, 0.615], ["Ga", 0.6681, 0.3279, 0.6194], ["Ga", 0.8356, 0.6664, 0.6162], ["Ga", 0.8419, 0.1708, 0.6163], ["N", 0.1684, 0.6682, 0.6031], ["N", 0.3335, 0.001, 0.6012], ["N", 0.167, 0.1684, 0.6031], ["N", 0.3388, 0.5037, 0.6017], ["N", 0.5009, 0.8347, 0.6012], ["N", 0.5043, 0.3342, 0.604], ["N", 0.6683, 0.6685, 0.6038], ["N", 0.8364, 0.0017, 0.6021], ["N", 0.6705, 0.1647, 0.6031], ["N", 0.8326, 0.4966, 0.6037], ["N", 0.9997, 0.8329, 0.6013], ["N", 0.0051, 0.336, 0.6014], ["Ga", 0.1668, 0.6668, 0.5598], ["Ga", 0.3332, 0.0001, 0.5591], ["Ga", 0.1664, 0.1669, 0.5599], ["Ga", 0.3342, 0.5004, 0.5594], ["Ga", 0.5002, 0.8336, 0.559], ["Ga", 0.5012, 0.3337, 0.5604], ["Ga", 0.6667, 0.6669, 0.5602], ["Ga", 0.8339, 0.0005, 0.5596], ["Ga", 0.6675, 0.1667, 0.56], ["Ga", 0.8328, 0.4989, 0.5603], ["Ga", 0.9998, 0.8334, 0.5591], ["Ga", 0.0007, 0.3336, 0.5592], ["N", 0.0, 0.5, 0.5455], ["N", 0.1667, 0.8333, 0.5455], ["N", 0.0, 0.0, 0.5455], ["N", 0.1667, 0.3333, 0.5455], ["N", 0.3333, 0.6667, 0.5455], ["N", 0.3333, 0.1667, 0.5455], ["N", 0.5, 0.5, 0.5455], ["N", 0.6667, 0.8333, 0.5455], ["N", 0.5, 0.0, 0.5455], ["N", 0.6667, 0.3333, 0.5455], ["N", 0.8333, 0.6667, 0.5455], ["N", 0.8333, 0.1667, 0.5455], ["Ga", 0.0, 0.5, 0.5025], ["Ga", 0.1667, 0.8333, 0.5025], ["Ga", 0.0, 0.0, 0.5025], ["Ga", 0.1667, 0.3333, 0.5025], ["Ga", 0.3333, 0.6667, 0.5025], ["Ga", 0.3333, 0.1667, 0.5025], ["Ga", 0.5, 0.5, 0.5025], ["Ga", 0.6667, 0.8333, 0.5025], ["Ga", 0.5, 0.0, 0.5025], ["Ga", 0.6667, 0.3333, 0.5025], ["Ga", 0.8333, 0.6667, 0.5025], ["Ga", 0.8333, 0.1667, 0.5025], ["N", 0.1667, 0.6667, 0.4884], ["N", 0.3333, 1.0, 0.4884], ["N", 0.1667, 0.1667, 0.4884], ["N", 0.3333, 0.5, 0.4884], ["N", 0.5, 0.8333, 0.4884], ["N", 0.5, 0.3333, 0.4884], ["N", 0.6667, 0.6667, 0.4884], ["N", 0.8333, 1.0, 0.4884], ["N", 0.6667, 0.1667, 0.4884], ["N", 0.8333, 0.5, 0.4884], ["N", 0.0, 0.8333, 0.4884], ["N", 1.0, 0.3333, 0.4884], ["Ga", 0.1667, 0.6667, 0.4454], ["Ga", 0.3333, 1.0, 0.4454], ["Ga", 0.1667, 0.1667, 0.4454], ["Ga", 0.3333, 0.5, 0.4454], ["Ga", 0.5, 0.8333, 0.4454], ["Ga", 0.5, 0.3333, 0.4454], ["Ga", 0.6667, 0.6667, 0.4454], ["Ga", 0.8333, 1.0, 0.4454], ["Ga", 0.6667, 0.1667, 0.4454], ["Ga", 0.8333, 0.5, 0.4454], ["Ga", 0.0, 0.8333, 0.4454], ["Ga", 1.0, 0.3333, 0.4454], ["N", 0.0, 0.5, 0.4313], ["N", 0.1667, 0.8333, 0.4313], ["N", 0.0, 0.0, 0.4313], ["N", 0.1667, 0.3333, 0.4313], ["N", 0.3333, 0.6667, 0.4313], ["N", 0.3333, 0.1667, 0.4313], ["N", 0.5, 0.5, 0.4313], ["N", 0.6667, 0.8333, 0.4313], ["N", 0.5, 0.0, 0.4313], ["N", 0.6667, 0.3333, 0.4313], ["N", 0.8333, 0.6667, 0.4313], ["N", 0.8333, 0.1667, 0.4313], ["Ga", 0.0, 0.5, 0.3883], ["Ga", 0.1667, 0.8333, 0.3883], ["Ga", 0.0, 0.0, 0.3883], ["Ga", 0.1667, 0.3333, 0.3883], ["Ga", 0.3333, 0.6667, 0.3883], ["Ga", 0.3333, 0.1667, 0.3883], ["Ga", 0.5, 0.5, 0.3883], ["Ga", 0.6667, 0.8333, 0.3883], ["Ga", 0.5, 0.0, 0.3883], ["Ga", 0.6667, 0.3333, 0.3883], ["Ga", 0.8333, 0.6667, 0.3883], ["Ga", 0.8333, 0.1667, 0.3883], ["N", 0.1667, 0.6667, 0.3743], ["N", 0.3333, 1.0, 0.3743], ["N", 0.1667, 0.1667, 0.3743], ["N", 0.3333, 0.5, 0.3743], ["N", 0.5, 0.8333, 0.3743], ["N", 0.5, 0.3333, 0.3743], ["N", 0.6667, 0.6667, 0.3743], ["N", 0.8333, 1.0, 0.3743], ["N", 0.6667, 0.1667, 0.3743], ["N", 0.8333, 0.5, 0.3743], ["N", 0.0, 0.8333, 0.3743], ["N", 1.0, 0.3333, 0.3743], ["H", 0.3333, 1.0, 0.3518], ["H", 0.1667, 0.1667, 0.3518], ["H", 0.3333, 0.5, 0.3518], ["H", 0.5, 0.8333, 0.3518], ["H", 0.6667, 0.6667, 0.3518], ["H", 0.6667, 0.1667, 0.3518], ["H", 0.8333, 0.5, 0.3518], ["H", 0.0, 0.8333, 0.3518], ["H", 1.0, 0.3333, 0.3518], ["Ga", 0.001, 0.5013, 0.0012], ["Ga", 0.1633, 0.8292, 0.0009], ["Ga", 0.0023, 0.0005, 0.0001], ["Ga", 0.1599, 0.326, 0.9989], ["Ga", 0.3326, 0.6682, 0.0001], ["Ga", 0.3343, 0.1717, 0.0005], ["Ga", 0.5004, 0.5015, 0.9982], ["Ga", 0.6639, 0.8331, 0.0002], ["Ga", 0.4987, 0.0007, 0.0016], ["Ga", 0.6632, 0.333, 0.0019], ["Ga", 0.829, 0.6696, 0.0003], ["Ga", 0.8271, 0.1669, 0.0005], ["N", 0.1675, 0.6663, 0.0153], ["N", 0.33, 0.0004, 0.0132], ["N", 0.1655, 0.1666, 0.0149], ["N", 0.3294, 0.497, 0.0116], ["N", 0.4985, 0.8334, 0.0148], ["N", 0.4989, 0.3379, 0.0148], ["N", 0.6631, 0.6675, 0.0146], ["N", 0.8332, 0.0005, 0.0127], ["N", 0.6633, 0.1663, 0.0158], ["N", 0.833, 0.5028, 0.0132], ["N", 0.9983, 0.8324, 0.0146], ["N", 0.9976, 0.3317, 0.0143], ["Ga", 0.1671, 0.6667, 0.0575], ["Ga", 0.3328, 0.0003, 0.0568], ["Ga", 0.1665, 0.1669, 0.0572], ["Ga", 0.3328, 0.4991, 0.0559], ["Ga", 0.4999, 0.8332, 0.0573], ["Ga", 0.4996, 0.3344, 0.0572], ["Ga", 0.6659, 0.6665, 0.0571], ["Ga", 0.8335, 0.0001, 0.0565], ["Ga", 0.6665, 0.1666, 0.0578], ["Ga", 0.8335, 0.5008, 0.0568], ["Ga", 0.9997, 0.8333, 0.0571], ["Ga", 0.0001, 0.3329, 0.057], ["N", 0.0, 0.5, 0.0711], ["N", 0.1667, 0.8333, 0.0711], ["N", 0.0, 0.0, 0.0711], ["N", 0.1667, 0.3333, 0.0711], ["N", 0.3333, 0.6667, 0.0711], ["N", 0.3333, 0.1667, 0.0711], ["N", 0.5, 0.5, 0.0711], ["N", 0.6667, 0.8333, 0.0711], ["N", 0.5, 0.0, 0.0711], ["N", 0.6667, 0.3333, 0.0711], ["N", 0.8333, 0.6667, 0.0711], ["N", 0.8333, 0.1667, 0.0711], ["Ga", 0.0, 0.5, 0.1142], ["Ga", 0.1667, 0.8333, 0.1142], ["Ga", 0.0, 0.0, 0.1142], ["Ga", 0.1667, 0.3333, 0.1142], ["Ga", 0.3333, 0.6667, 0.1142], ["Ga", 0.3333, 0.1667, 0.1142], ["Ga", 0.5, 0.5, 0.1142], ["Ga", 0.6667, 0.8333, 0.1142], ["Ga", 0.5, 0.0, 0.1142], ["Ga", 0.6667, 0.3333, 0.1142], ["Ga", 0.8333, 0.6667, 0.1142], ["Ga", 0.8333, 0.1667, 0.1142], ["N", 0.1667, 0.6667, 0.1282], ["N", 0.3333, 1.0, 0.1282], ["N", 0.1667, 0.1667, 0.1282], ["N", 0.3333, 0.5, 0.1282], ["N", 0.5, 0.8333, 0.1282], ["N", 0.5, 0.3333, 0.1282], ["N", 0.6667, 0.6667, 0.1282], ["N", 0.8333, 1.0, 0.1282], ["N", 0.6667, 0.1667, 0.1282], ["N", 0.8333, 0.5, 0.1282], ["N", 0.0, 0.8333, 0.1282], ["N", 1.0, 0.3333, 0.1282], ["Ga", 0.1667, 0.6667, 0.1712], ["Ga", 0.3333, 1.0, 0.1712], ["Ga", 0.1667, 0.1667, 0.1712], ["Ga", 0.3333, 0.5, 0.1712], ["Ga", 0.5, 0.8333, 0.1712], ["Ga", 0.5, 0.3333, 0.1712], ["Ga", 0.6667, 0.6667, 0.1712], ["Ga", 0.8333, 1.0, 0.1712], ["Ga", 0.6667, 0.1667, 0.1712], ["Ga", 0.8333, 0.5, 0.1712], ["Ga", 0.0, 0.8333, 0.1712], ["Ga", 1.0, 0.3333, 0.1712], ["N", 0.0, 0.5, 0.1853], ["N", 0.1667, 0.8333, 0.1853], ["N", 0.0, 0.0, 0.1853], ["N", 0.1667, 0.3333, 0.1853], ["N", 0.3333, 0.6667, 0.1853], ["N", 0.3333, 0.1667, 0.1853], ["N", 0.5, 0.5, 0.1853], ["N", 0.6667, 0.8333, 0.1853], ["N", 0.5, 0.0, 0.1853], ["N", 0.6667, 0.3333, 0.1853], ["N", 0.8333, 0.6667, 0.1853], ["N", 0.8333, 0.1667, 0.1853], ["Ga", 0.0, 0.5, 0.2283], ["Ga", 0.1667, 0.8333, 0.2283], ["Ga", 0.0, 0.0, 0.2283], ["Ga", 0.1667, 0.3333, 0.2283], ["Ga", 0.3333, 0.6667, 0.2283], ["Ga", 0.3333, 0.1667, 0.2283], ["Ga", 0.5, 0.5, 0.2283], ["Ga", 0.6667, 0.8333, 0.2283], ["Ga", 0.5, 0.0, 0.2283], ["Ga", 0.6667, 0.3333, 0.2283], ["Ga", 0.8333, 0.6667, 0.2283], ["Ga", 0.8333, 0.1667, 0.2283], ["N", 0.1667, 0.6667, 0.2424], ["N", 0.3333, 1.0, 0.2424], ["N", 0.1667, 0.1667, 0.2424], ["N", 0.3333, 0.5, 0.2424], ["N", 0.5, 0.8333, 0.2424], ["N", 0.5, 0.3333, 0.2424], ["N", 0.6667, 0.6667, 0.2424], ["N", 0.8333, 1.0, 0.2424], ["N", 0.6667, 0.1667, 0.2424], ["N", 0.8333, 0.5, 0.2424], ["N", 0.0, 0.8333, 0.2424], ["N", 1.0, 0.3333, 0.2424], ["H", 0.3333, 1.0, 0.2648], ["H", 0.1667, 0.1667, 0.2648], ["H", 0.3333, 0.5, 0.2648], ["H", 0.5, 0.8333, 0.2648], ["H", 0.6667, 0.6667, 0.2648], ["H", 0.6667, 0.1667, 0.2648], ["H", 0.8333, 0.5, 0.2648], ["H", 0.0, 0.8333, 0.2648], ["H", 1.0, 0.3333, 0.2648], ["O", 0.744, 0.6619, 0.795], ["Ti", 0.1797, 0.6677, 0.9366], ["O", 0.089, 0.8003, 0.7591], ["O", 0.9848, 0.1613, 0.7067], ["Ti", 0.861, 0.9152, 0.8743], ["O", 0.8484, 0.0303, 0.8095], ["O", 0.7058, 0.5642, 0.9098], ["Ti", 0.5682, 0.5108, 0.7821], ["O", 0.6634, 0.8814, 0.655], ["O", 0.8366, 0.8394, 0.7032], ["O", 0.7442, 0.9836, 0.8673], ["O", 0.7157, 0.8217, 0.7563], ["Hf", 0.2496, 0.2104, 0.859], ["O", 0.8217, 0.7056, 0.9605], ["Ti", 0.4374, 0.7559, 0.8738], ["O", 0.5398, 0.5373, 0.743], ["O", 0.4732, 0.1163, 0.8157], ["Ti", 0.8479, 0.6579, 0.8266], ["O", 0.142, 0.5003, 0.9151], ["O", 0.3689, 0.684, 0.6561], ["O", 0.5128, 0.0027, 0.961], ["O", 0.5327, 0.7385, 0.908], ["Ti", 0.9819, 0.1627, 0.7464], ["Ti", 0.3349, 0.989, 0.8952], ["O", 0.7568, 0.4961, 0.8506], ["O", 0.9757, 0.4714, 0.8669], ["O", 0.1674, 0.9429, 0.7061], ["Ti", 0.4998, 0.8661, 0.6818], ["O", 0.6698, 0.2856, 0.6585], ["O", 0.9743, 0.4074, 0.712], ["O", 0.4638, 0.1324, 0.703], ["Ti", 0.1228, 0.4818, 0.7387], ["O", 0.2633, 0.8354, 0.8051], ["O", 0.279, 0.0423, 0.8645], ["O", 0.8311, 0.7601, 0.8564], ["O", 0.0143, 0.4737, 0.6561], ["Ti", 0.9868, 0.8142, 0.6776], ["O", 0.0017, 0.6607, 0.9123], ["O", 0.1962, 0.1702, 0.8145], ["O", 0.8058, 0.6379, 0.7382], ["O", 0.8034, 0.1163, 0.7554], ["Hf", 0.9983, 0.8232, 0.9344], ["O", 0.0384, 0.9975, 0.9604], ["O", 0.2234, 0.4751, 0.7059], ["O", 0.9989, 0.0209, 0.7643], ["O", 0.4348, 0.9171, 0.8622], ["O", 0.4273, 0.4988, 0.8034], ["Ti", 0.1337, 0.6747, 0.7886], ["Hf", 0.9815, 0.3217, 0.9379], ["O", 0.8978, 0.1871, 0.656], ["Ti", 0.3193, 0.0116, 0.6784], ["O", 0.5586, 0.9324, 0.7955], ["Ti", 0.8743, 0.5128, 0.7286], ["Ti", 0.7223, 0.9706, 0.7808], ["O", 0.787, 0.3204, 0.9144], ["O", 0.4878, 0.7105, 0.8404], ["O", 0.335, 0.2073, 0.961], ["O", 0.6417, 0.0281, 0.9146], ["Ti", 0.0412, 0.3579, 0.6775], ["O", 0.6314, 0.3041, 0.9628], ["Ti", 0.1039, 0.4332, 0.8764], ["Hf", 0.8352, 0.0038, 0.6807], ["O", 0.1047, 0.334, 0.7599], ["Ti", 0.0226, 0.038, 0.814], ["O", 0.5334, 0.5391, 0.9583], ["Ti", 0.4339, 0.9457, 0.8205], ["Hf", 0.915, 0.8104, 0.7661], ["O", 0.6594, 0.0304, 0.6969], ["Ti", 0.6411, 0.2066, 0.694], ["Ti", 0.7595, 0.1413, 0.8837], ["O", 0.861, 0.8623, 0.9121], ["O", 0.9717, 0.5113, 0.7598], ["O", 0.2238, 0.6725, 0.7483], ["O", 0.3481, 0.8485, 0.7027], ["O", 0.4847, 0.5016, 0.6582], ["O", 0.7181, 0.3509, 0.7201], ["O", 0.9829, 0.6273, 0.8124], ["O", 0.8127, 0.1904, 0.9608], ["O", 0.2185, 0.2343, 0.9025], ["Ti", 0.3203, 0.5429, 0.8278], ["O", 0.4551, 0.9707, 0.6548], ["O", 0.264, 0.6116, 0.8657], ["Ti", 0.6603, 0.6997, 0.725], ["O", 0.3244, 0.8118, 0.9128], ["O", 0.8604, 0.677, 0.6565], ["O", 0.5226, 0.709, 0.7016], ["O", 0.1841, 0.9809, 0.9187], ["Ti", 0.6211, 0.1783, 0.9381], ["Ti", 0.3712, 0.5445, 0.6773], ["O", 0.2008, 0.3813, 0.656], ["O", 0.6389, 0.8259, 0.9594], ["O", 0.0317, 0.4997, 0.9613], ["O", 0.4531, 0.3272, 0.8543], ["O", 0.025, 0.0439, 0.8565], ["O", 0.6072, 0.3828, 0.7944], ["O", 0.1163, 0.2758, 0.9584], ["O", 0.319, 0.1395, 0.6557], ["O", 0.9824, 0.8572, 0.8081], ["O", 0.4794, 0.1411, 0.9112], ["Hf", 0.8334, 0.498, 0.8923], ["O", 0.0168, 0.6732, 0.7045], ["Ti", 0.5192, 0.8569, 0.9372], ["Ti", 0.1907, 0.1527, 0.9379], ["Ti", 0.1762, 0.7937, 0.7243], ["O", 0.9573, 0.2431, 0.8951], ["O", 0.208, 0.5678, 0.8037], ["O", 0.6919, 0.2175, 0.859], ["O", 0.2009, 0.3738, 0.8494], ["Hf", 0.5911, 0.301, 0.8347], ["O", 0.1495, 0.8513, 0.6554], ["Ti", 0.6593, 0.6617, 0.9344], ["O", 0.1301, 0.7803, 0.9613], ["O", 0.9723, 0.9668, 0.6566], ["O", 0.3379, 0.7014, 0.9596]]}, "definitions": "The barrier for holes is the channel's valence edge less the insulator's, and that for electrons is the insulator's conduction edge less the channel's. By our own rule, the glass's valence edge passes over one filled level for every 20 anions, which in oxides usually puts it 0.2 to 0.7 eV under the highest, and with nitrogen can put it further. Its conduction edge passes over up to as many empty levels that are spread over fewer than ten atoms.", "run_times": ["r²SCAN and HSE06 on the channel's crystal (4 atoms): 11 s on 16 vCPUs (Intel Xeon).", "melt, quench and vibrations of the glass with PET-MAD, 6 runs (105 atoms): 1,801 to 2,863 s each on 4 vCPUs (AMD EPYC).", "r²SCAN relaxation of the glass in the DFT code, 6 runs (105 atoms): 238 to 705 s each on 16 vCPUs (AMD EPYC, Intel Xeon).", "levels of the glass in the DFT code, once with HSE06 and twice with dielectric-dependent PBE0, 6 runs (105 atoms): 349 to 1,155 s each on 16 vCPUs (AMD EPYC, Intel Xeon).", "melt and quench of the insulator on the channel with PET-MAD, 10 runs (282 atoms): 697 to 2,134 s each on 16 vCPUs (AMD EPYC, Intel Xeon).", "r²SCAN relaxation of the stack in the DFT code, 10 runs (372 atoms): 369 to 894 s each on 16 vCPUs (AMD EPYC)."]}